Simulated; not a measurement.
{"formula": "BaSrMgAsP", "space_group": "Cmc2_1", "property": "Bader charges", "method": {"name": "r²SCAN+rVV10, with Bader's analysis of the density", "program": "our DFT code", "known_error": "In our tests on over 100 crystals, our DFT code's and VASP's mean charges of an element differed by 0.01 e in the median, and by about 0.3 e at most, in perchlorates, where our DFT code's match a calculation with all the electrons."}, "notes": ["A Bader charge is not an oxidation state: in a salt it's usually smaller, and in an alloy it also counts how the atoms share the space.", "Our own script averages the atoms' charges, and gives any maximum of the density on a bond between two like atoms of a non-metal or metalloid to those atoms.", "The remaining notes are on the crystal's structure and ground state.", "The gap in r²SCAN+rVV10 is typically 20 to 30% too narrow, by our tests."], "values": {"mean_charges_e": {"Ba": 1.34, "Sr": 1.37, "Mg": 1.55, "As": -2.12, "P": -2.15}, "mean_basin_volumes_Å3": {"Ba": 30.2, "Sr": 19.5, "Mg": 7.3, "As": 47.7, "P": 40.5}}, "structure": {"cell": {"a": 4.484, "b": 17.455, "c": 7.426}, "sites": [["Ba", "4a", 0, 0.1996, 0], ["Sr", "4a", 0, 0.0311, 0.3045], ["Mg", "4a", 0, 0.409, 0.155], ["As", "4a", 0, 0.1649, 0.5683], ["P", "4a", 0, 0.4462, 0.5091]], "relaxed_in": "r²SCAN+rVV10", "starting_structure": "a calculated one from the Open Quantum Materials Database"}, "ground_state": {"method": "r²SCAN+rVV10", "program": "our DFT code", "energy_above_hull_meV_per_atom": 3, "magnetic_order": "none"}, "run_times": {"this_property": ["Our DFT code, r²SCAN+rVV10 single point with Bader charges (10 atoms, 160 k-points): 30 s on 4 vCPUs (AMD EPYC)."]}}